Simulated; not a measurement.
{"formula": "MoCoIr2", "space_group": "Cmcm", "property": "altermagnetism and spin splitting", "method": {"name": "r²SCAN", "program": "dft", "known_error": "Its classing of a given order agreed with a second analysis for all 137 antiferromagnets in our tests, so it is as sure as the calculated order and structure."}, "notes": ["In the calculated order, spins are opposed in all of the Co–Co pairs at 3.76 Å and in none at 3.81 Å. The real crystal's pattern can be another.", "The values leave out spin–orbit coupling.", "The remaining notes are on the crystal's structure and ground state.", "r²SCAN puts the magnetic metals Cr, Fe and Co too low in energy beside many of their compounds, so one that has been made can seem unstable, most of all where that element is among its competing phases.", "r²SCAN can give a metal moments that are too large, or that the real one lacks, and can choose the wrong order."], "values": {"is_altermagnet": false, "largest_spin_moment_within_a_sphere_μB": 1.6}, "structure": {"cell": {"a": 5.42, "b": 9.347, "c": 4.303}, "sites": [["Mo", "4c", 0, 0.1708, 0.25], ["Co", "4c", 0, 0.6652, 0.25], ["Ir", "8g", 0.2458, 0.4109, 0.25]], "relaxed_in": "r²SCAN", "starting_structure": "a calculated one from the Open Quantum Materials Database"}, "ground_state": {"method": "r²SCAN", "program": "dft", "energy_above_hull_meV_per_atom": 33, "magnetic_order": "antiferromagnetic"}, "notes_on_the_results": {"notes": ["It isn't an altermagnet, since a translation takes one spin's atoms to the other's, which makes the two spins' bands the same at every k-point. None of the orders that were searched is one."]}}